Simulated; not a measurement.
{"material": "amorphous As₂₅Te₅₇Se₁₈", "nominal_atomic_percent": {"As": 25.0, "Se": 18.0, "Te": 57.0}, "how_its_cells_were_made": "A learned potential (a NEP) cooled 6 melts of about 100 atoms (starting temperature 1200 K) at 0.7 K/ps, under 0.3 GPa, and another, PET-MAD, annealed them. VASP, in r²SCAN+rVV10 without spin, then relaxed each glass's atoms and volume at 0 K. The melts were cooled under a load, which was chosen to bring six trial glasses near their measured densities. So fast a quench leaves more disorder than a real glass has, and the composition may really crystallise or unmix.", "cell": "Number 2 of 6. One cell's values scatter about the glass's.", "atoms_in_the_cell": {"As": 26, "Se": 18, "Te": 58}, "structure": {"method": "A learned potential's quench, last relaxed in r²SCAN+rVV10 by our DFT code.", "cubic_cell_side_angstrom": 14.959, "positions_angstrom": {"As": [[10.86, 7.0, 3.52], [10.55, 13.21, 4.6], [13.38, 3.54, 14.8], [8.65, 0.57, 2.32], [3.65, 14.35, 1.48], [3.61, 8.54, 6.9], [2.52, 3.31, 8.59], [1.44, 1.09, 8.53], [4.56, 10.96, 14.35], [12.78, 9.0, 12.69], [13.15, 1.53, 6.56], [12.16, 1.6, 13.67], [3.48, 13.58, 3.84], [8.7, 10.87, 2.38], [11.31, 4.76, 2.55], [8.27, 0.66, 13.98], [8.6, 7.18, 2.51], [7.18, 4.47, 11.51], [8.15, 12.7, 4.07], [3.74, 13.14, 13.34], [0.55, 9.52, 9.08], [4.29, 0.87, 4.52], [5.44, 5.9, 8.29], [0.16, 9.69, 6.61], [4.47, 5.7, 1.97], [5.25, 0.87, 8.11]], "Se": [[11.58, 5.14, 0.15], [3.01, 11.67, 11.6], [4.5, 3.0, 7.28], [7.73, 9.12, 3.7], [10.87, 1.45, 6.52], [5.27, 7.85, 1.11], [7.47, 4.99, 9.16], [10.88, 0.02, 2.97], [1.18, 14.22, 4.28], [8.11, 13.82, 0.61], [2.97, 9.38, 9.05], [9.43, 2.14, 0.6], [5.08, 1.21, 2.25], [1.68, 7.38, 3.91], [12.85, 14.78, 0.08], [2.75, 1.74, 10.42], [6.78, 10.74, 13.44], [4.85, 4.04, 11.57]], "Te": [[0.18, 6.98, 9.58], [12.35, 8.54, 0.55], [6.35, 9.72, 11.09], [12.29, 7.22, 9.23], [7.31, 3.37, 3.77], [13.82, 5.09, 3.26], [5.8, 1.58, 13.83], [11.32, 11.1, 3.2], [12.56, 11.27, 14.04], [13.52, 14.7, 9.29], [10.62, 9.66, 6.23], [13.07, 7.91, 6.39], [13.73, 3.88, 7.91], [9.75, 14.38, 11.36], [0.73, 5.06, 6.25], [13.94, 12.0, 6.6], [5.49, 11.6, 1.8], [4.61, 7.18, 13.69], [2.57, 3.71, 0.19], [7.36, 5.74, 5.22], [3.13, 14.39, 7.45], [14.21, 7.94, 3.44], [10.4, 5.6, 5.66], [14.6, 13.65, 13.08], [10.69, 3.02, 9.03], [9.55, 8.38, 0.3], [6.75, 4.43, 1.31], [6.46, 0.2, 5.87], [3.91, 6.17, 10.47], [0.45, 9.01, 12.75], [10.25, 6.72, 11.66], [1.18, 0.41, 1.45], [9.45, 8.06, 8.26], [8.58, 1.39, 9.74], [14.59, 12.2, 3.8], [1.81, 1.39, 13.8], [3.55, 10.88, 5.69], [10.02, 11.7, 13.23], [0.8, 9.37, 0.51], [7.9, 12.83, 8.39], [5.53, 12.03, 9.6], [4.44, 5.82, 4.56], [0.92, 12.98, 10.51], [0.97, 12.22, 0.85], [14.13, 4.68, 12.57], [12.36, 10.18, 9.94], [3.68, 9.73, 3.16], [9.56, 9.89, 10.55], [7.32, 6.87, 12.66], [5.71, 14.38, 12.05], [14.2, 1.26, 11.85], [1.59, 5.81, 13.62], [6.12, 8.45, 7.81], [11.28, 13.1, 9.33], [1.4, 2.75, 4.83], [13.81, 2.14, 3.98], [7.9, 11.11, 6.17], [10.87, 4.04, 11.71]]}}, "density": {"method": "The volume that VASP's r²SCAN+rVV10 gave after the learned potential's quench.", "known_error": "It was about 4% under the measured density in 32 chalcogenide glasses and films.", "g_per_cm3": 5.34}, "thermal_conductivity": {"method": "Calculated by the harmonic theory of Allen and Feldman, in r²SCAN+rVV10 without spin, by our plane-wave PAW DFT code. That relaxed the cell's atoms again at its volume, to 0.003 eV/Å, and found its force constants by perturbation theory, at 300 eV and Γ. They were interpolated to 4×4×4 wavevectors. The long-ranged forces of the Born charges are left out in this cell, where the filled and empty levels at that k-point, which may be a defect's, lie within 0.5 eV, and the levels there are smeared by 0.05 eV. A mode's diffusivity sums its couplings to the others by the heat flux, and we gave that sum's delta function a Gaussian's standard deviation of 0.28 meV, which is four spacings of the lower half of the modes. The modes have Bose–Einstein statistics, and the structure is frozen at every temperature. Anharmonicity, the long free paths of sound waves, any electrons' heat and a film's interfaces are left out.", "known_error": "It usually reads low, and it failed its check on changes. For about 35 chalcogenide glasses and films at room temperature, it gave a median of about 0.75 of the measured value, and 0.6 to 1.15 for eight in ten. Most bulk selenides read about 0.7, as did Ge₂Sb₂Te₅, the best-measured film, while one laboratory's films and two Te-rich glasses mostly read high. It followed the changes among bulk Ge–Ga–Se glasses, but among like tellurides it did worse than assuming none. Other temperatures are unchecked, and many such glasses soften or crystallise below 600 K.", "at_300_k_w_per_m_k": 0.135, "along_x_y_and_z_at_300_k_w_per_m_k": [0.134, 0.132, 0.14], "by_temperature_w_per_m_k": {"100 K": 0.128, "150 K": 0.132, "200 K": 0.134, "250 K": 0.135, "300 K": 0.135, "400 K": 0.135, "500 K": 0.136, "600 K": 0.136}, "notes_on_the_results": {"cautions": ["It had an imaginary mode of 10.2 cm⁻¹ at Γ, and was pushed along that and relaxed again."]}}, "run_times": ["r²SCAN+rVV10 relaxation, perturbation theory and Allen–Feldman sums in our DFT code (102 atoms): 6,281 s on 16 vCPUs (AMD EPYC)."]}